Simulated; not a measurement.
{"formula": "Ac5Bi2O10Cl", "space_group": "C2/m", "property": "refractive index and optical absorption", "method": {"name": "r²SCAN by independent particles, moved to HSE06's gap, without excitons, local fields, phonons or spin–orbit coupling", "program": "dft", "known_error": "In our tests on 54 crystals with direct gaps over 1.2 eV, it missed the refractive index measured below the gap by 3% on average, while Abbe numbers were about a quarter too high, and absorption near the edge was often only half the measured."}, "notes": ["If p, d or f levels of Bi form a band edge, spin–orbit coupling mixes them, which can brighten a weak or forbidden transition, though not one that parity forbids, and can shrink the spread between polarisations.", "The onsets share the error of HSE06's gap. In our tests on 150 semiconductors to which it gave 1 to 4 eV, HSE06 missed the measured gap by 0.3 eV on average, and was up to about 1 eV too narrow in ionic ones.", "Coordinates of k are in the reciprocal axes of the conventional cell.", "The remaining notes are on the crystal's structure and ground state.", "With spin–orbit coupling a gap in r²SCAN is usually too narrow, so it needn't be nearer the real one than the gap without."], "caution": "Some of these results are doubtful; see the notes after them.", "values": {"refractive_index_at_long_wavelengths": 2.03, "electronic_permittivity": 4.12, "refractive_index_at_589_nm": 2.08, "refractive_index_at_589_nm_by_polarisation": {"at 5° from c": 2.05, "along b": 2.09, "nearly perpendicular to the bc plane": 2.1}, "birefringence_at_long_wavelengths": 0.051, "birefringence_at_589_nm": 0.057, "abbe_number": 28, "onset_of_direct_absorption_at_1_per_μm_eV": 4.15, "onset_above_band_gap_eV": 0.26, "onset_of_direct_absorption_at_10_per_μm_eV": 4.48, "direct_absorption_at_589_nm_per_μm": 0, "efficiency_of_an_ideal_solar_cell_0.5_μm_thick_by_direct_absorption_percent": 0.0}, "structure": {"cell": {"a": 13.279, "b": 6.097, "c": 9.554, "beta": 114.47}, "sites": [["Bi", "4i", 0.2048, 0, 0.4076], ["Ac", "2a", 0, 0, 0], ["Ac", "4i", 0.2574, 0, 0.8727], ["Ac", "4i", 0.491, 0, 0.2885], ["O", "4i", 0.3638, 0, 0.4159], ["O", "8j", 0.1242, 0.2535, 0.9184], ["O", "8j", 0.133, 0.2445, 0.2432], ["Cl", "2c", 0, 0, 0.5]], "relaxed_in": "r²SCAN", "starting_structure": "a guess, made by putting other elements into another crystal's structure, and relaxing or resizing it with learned potentials"}, "ground_state": {"method": "r²SCAN", "program": "dft", "energy_above_hull_meV_per_atom": 0, "magnetic_order": "none"}, "notes_on_the_results": {"notes": ["Every transition is moved up by 0.74 eV, which makes the least direct gap 4.09 eV, as in HSE06. The band gap in HSE06 is 3.90 eV, and without phonons nothing is absorbed between the two.", "The transition across r²SCAN's least direct gap, at the zone-boundary point k = (1, 0, −0.5), is forbidden or nearly so: its Kane energy 2|p|²/m is under 0.01 eV. The first transition at that point whose mean Kane energy is 1 eV or more lies 1.31 eV higher.", "Some polarisation reaches 1 per μm at 4.13 eV, and at 4.40 eV all of them do, a spread of 0.28 eV. The first polarisation lies along b and the last along c, 90° apart.", "Up to 11 eV, the mean ε₂, smoothed by 0.1 eV, has peaks of 4.8 at 7.1 eV and 4.9 at 9.7 eV.", "Spin–orbit coupling, which is left out, narrows the least direct gap by 0.14 eV, and may move the onsets by as much.", "The remaining notes are on the crystal's structure and ground state.", "Without spin–orbit coupling, a wide gap in r²SCAN of an oxide of Bi is typically within about 10% of the measured edge of absorption."]}, "run_times": {"this_property": ["HSE06 single point with band energies (18 atoms, 18 k-points, bands at 4 k-points): 26 s on 32 vCPUs (Intel Xeon).", "r²SCAN single point with independent-particle optics, 2 runs (18 atoms, 60 k-points): 61 s (1 k-point for the optics, 93 empty bands) and 37 min (129 empty bands, k·p interpolation between the k-points) on 4 vCPUs (Intel Xeon).", "Together these used 2.8 vCPU-hours."]}}